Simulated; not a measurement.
{"formula": "Tl2Ta2(HP5O16)(PO4)2", "space_group": "P2_1/m", "property": "Bader charges", "method": {"name": "r²SCAN, with Bader's analysis of the density", "program": "our DFT code", "known_error": "In our tests on over 100 crystals, our DFT code's and VASP's mean charges of an element differed by 0.01 e in the median, and by about 0.3 e at most, in perchlorates, where our DFT code's match a calculation with all the electrons."}, "notes": ["Sites are numbered by element in the order of the structure's list, and are given only where an element's atoms differ by 0.05 e or more.", "A Bader charge is not an oxidation state: in a salt it's usually smaller, and in an alloy it also counts how the atoms share the space.", "Our own script averages the atoms' charges, and gives any maximum of the density on a bond between two like atoms of a non-metal or metalloid to those atoms.", "The values leave out spin–orbit coupling.", "The remaining notes are on the crystal's structure and ground state.", "In a wide-gap oxide of Ti, V, Nb, Ta, Mo or W, the gap in r²SCAN is typically 0 to 15% below the measured edge of absorption, by our tests."], "values": {"mean_charges_e": {"Tl": 0.88, "Ta": 3.18, "H": 0.7, "P": 3.88, "O": -1.5}, "charges_of_unlike_sites_e": {"O1": -1.47, "O2": -1.53, "O3": -1.45, "O4": -1.52, "O5": -1.46, "O6": -1.47, "O7": -1.44, "O8": -1.52, "O9": -1.53, "O10": -1.59, "O11": -1.59, "O12": -1.47, "O13": -1.45}, "mean_basin_volumes_Å3": {"Tl": 30.3, "Ta": 8.8, "H": 1.6, "P": 2.9, "O": 16.8}}, "structure": {"cell": {"a": 5.158, "b": 18.541, "c": 10.834, "beta": 95.78}, "sites": [["Tl", "2e", 0.1781, 0.25, 0.225], ["Tl", "2e", 0.7328, 0.25, 0.4788], ["Ta", "4f", 0.1943, 0.5237, 0.3043], ["H", "2e", 0.1789, 0.25, 0.7724], ["P", "2e", 0.6138, 0.25, 0.8297], ["P", "4f", 0.175, 0.6262, 0.0346], ["P", "4f", 0.2672, 0.0978, 0.5441], ["P", "4f", 0.3368, 0.5849, 0.7985], ["O", "2e", 0.3571, 0.25, 0.745], ["O", "2e", 0.8457, 0.25, 0.7608], ["O", "4f", 0.0203, 0.0936, 0.6151], ["O", "4f", 0.0624, 0.1598, 0.0243], ["O", "4f", 0.1155, 0.5343, 0.7451], ["O", "4f", 0.1459, 0.578, 0.1466], ["O", "4f", 0.2512, 0.0303, 0.4574], ["O", "4f", 0.2926, 0.1662, 0.4773], ["O", "4f", 0.3123, 0.6604, 0.7568], ["O", "4f", 0.3292, 0.5774, 0.9467], ["O", "4f", 0.3998, 0.6831, 0.0801], ["O", "4f", 0.4065, 0.0469, 0.2215], ["O", "4f", 0.4995, 0.0818, 0.6442]], "relaxed_in": "r²SCAN", "starting_structure": "a calculated one from the Materials Project"}, "ground_state": {"method": "r²SCAN", "program": "our DFT code", "energy_above_hull_meV_per_atom": 0, "magnetic_order": "none"}, "notes_on_the_results": {"notes": ["The basins leave out 3% of the cell, where the density is under 0.001 electrons per bohr³."]}, "run_times": {"this_property": ["Our DFT code, r²SCAN single point with Bader charges (72 atoms, 36 k-points): 82 s on 16 vCPUs (AMD EPYC)."]}}